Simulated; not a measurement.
{"formula": "Ag2MgSnTe4", "space_group": "I-4", "property": "electronic permittivity and Born charges", "method": {"name": "HSE06 perturbation theory, with the ions held, on the structure from r²SCAN+rVV10", "program": "dft", "known_error": "In our tests of HSE06 on 19 crystals without moments, the electronic permittivity was typically 2% from the measured one, and at worst 35% too low."}, "notes": ["The structure's stability wasn't tested in HSE06.", "The values leave out spin–orbit coupling.", "The remaining notes are on the crystal's structure and ground state.", "r²SCAN+rVV10 puts Cu's and Ag's filled d levels too high, so such a compound's gap is typically 0.6 to 1.1 eV too narrow, and can close.", "With spin–orbit coupling a gap in r²SCAN+rVV10 is usually too narrow, so it needn't be nearer the real one than the gap without."], "caution": "Some of these results are doubtful; see the notes after them.", "values": {"electronic_permittivity": null, "refractive_index": null, "principal_refractive_indices": null, "birefringence": null, "reflectance_below_the_gap": null, "electronic_polarisability_Å3_per_formula_unit": null, "electronic_permittivity_tensor": null, "born_charges_e": null}, "structure": {"cell": {"a": 6.453, "c": 12.692}, "sites": [["Ag", "2a", 0, 0, 0], ["Ag", "2c", 0, 0.5, 0.25], ["Mg", "2b", 0, 0, 0.5], ["Sn", "2d", 0, 0.5, 0.75], ["Te", "8g", 0.2482, 0.25, 0.8759]], "relaxed_in": "r²SCAN+rVV10", "starting_structure": "a calculated one from the Alexandria database"}, "ground_state": {"method": "r²SCAN+rVV10", "program": "dft", "energy_above_hull_meV_per_atom": 35, "magnetic_order": "none"}, "notes_on_the_results": {"notes": ["The numbers that follow are only as calculated, and are too unsure to count as results. The response to a field didn't converge with the k-points of our usual mesh, and no finer one was run.", "Electronic permittivity ε∞, with the ions held: 7.41 in the plane of a and b and 7.47 along c, with a mean of 7.43. Well below the gap and above the vibrations, the mean gives a refractive index of 2.725, and the birefringence is 0.010, with the higher index for a field along c.", "Born charges in e, as means over directions: Ag1 +1.08, Ag2 +1.15, Mg +1.96 (principal values +1.84, +1.84 and +2.21), Sn +2.67, Te −1.72 (principal values −2.20, −1.67 and −1.28).", "Where the gap without exact exchange is narrow or closed, as it is here, HSE06's electronic permittivity can be far off."]}, "run_times": {"this_property": ["HSE06 single point (8 atoms, 32 k-points): 60 s on 16 vCPUs (AMD EPYC).", "HSE06 DFPT permittivity and Born charges with their ground state (8 atoms, 32 k-points): 12 min on 16 vCPUs (AMD EPYC).", "Together these used 3.4 vCPU-hours."]}}